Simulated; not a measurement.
{"formula": "HfZr2Ga9", "space_group": "P4/mmm", "property": "optical response and colour of a metal", "method": {"name": "r²SCAN", "program": "dft", "known_error": "In our tests on 21 metals, its reflectance near 633 nm missed the measured one by 4 percentage points in the median, but by 19 to 28 in copper, TiN and AuAl₂, and in an earlier test by 38 in VN."}, "notes": ["The spectrum is that of independent particles, without local fields or spin–orbit coupling. The free electrons' damping isn't calculated, but taken as 0.1 eV. The transitions between bands are smeared by 0.1 eV, and their lifetimes, which would smooth peaks and dips, are left out.", "A reflectance is a flat surface's at normal incidence, and the colour is that of its mirror reflection in daylight. They and ε are means over polarisations. The film is free-standing and has that mean ε, and the sunlight is AM1.5G. The sphere is far smaller than the wavelength, and a value for a range is a mean over photon energy. The dip is the lowest clear local minimum from 390 to 750 nm, and its place is only rough.", "The lowest plasmon is taken as the first energy at which ε₁ rises through zero with an ε₂ under 2, or under 5 if that zero is sharp. The strongest peak of energy loss can lie far higher. Over 8 eV ε₁ often grazes zero, so the plasmon can be many eV wide, and another zero could have counted. Its energy hasn't been tested against measurement."], "values": {"unscreened_plasma_energy_of_free_electrons_eV": 7.47, "polarisation_of_plasmon_and_onset": "none, as they are those of the mean ε", "lowest_plasmon_eV": 15.16, "interband_onset_eV": null, "reflectance_percent": {"450 nm": 61, "550 nm": 55, "633 nm": 61, "650 nm": 63}, "permittivity_at_633_nm": {"ε1": -7.7, "ε2": 16}, "dip_in_reflectance": {"wavelength_nm": 540, "reflectance_percent": 54}, "interband_ε2": {"0.5 eV": 58, "0.75 eV": 44, "1 eV": 37, "1.25 eV": 29, "1.5 eV": 20, "2 eV": 16, "3 eV": 16, "5 eV": 12}, "plasmonic_quality_−ε1/ε2_at_633_nm": 0.47, "colour_CIELAB": {"L*": 80, "a*": 5, "b*": -3, "C*": 6}, "sunlight_absorbed_by_an_opaque_piece_percent": 29, "daylight_through_a_10_nm_film_percent": 24, "width_of_hyperbolic_range_eV": 0.0, "absorption_of_a_small_sphere_in_water_um2_per_um3": {"400 to 700 nm": 14, "700 to 1350 nm": 3.2}, "mean_interband_ε2_from_800_to_2500_nm": 37}, "structure": {"cell": {"a": 4.073, "c": 12.306}, "sites": [["Hf", "1a", 0, 0, 0], ["Zr", "2g", 0, 0, 0.3328], ["Ga", "1c", 0.5, 0.5, 0], ["Ga", "2e", 0, 0.5, 0.5], ["Ga", "2h", 0.5, 0.5, 0.3331], ["Ga", "4i", 0, 0.5, 0.165]], "relaxed_in": "r²SCAN", "starting_structure": "a calculated one from the Alexandria database"}, "ground_state": {"method": "r²SCAN", "program": "dft", "energy_above_hull_meV_per_atom": 43, "magnetic_order": "none"}, "notes_on_the_results": {"notes": ["With the transitions between bands, the lowest plasmon lies at 15.16 eV, where the mean ε₁ rises through zero and ε₂, with the free electrons' part, is 0.24.", "Up to 8 eV, the mean ε₂ of the transitions between bands has a local peak of 21 at 2.6 eV. It is already over 1 at 0.3 eV, the lowest energy that is looked at, so no onset is given. A clear window, in which it stays under 1 just above the plasmon, is looked for only where the plasmon lies under 5 eV.", "The absorption of a small sphere of it in water has no strong, clear peak between 0.5 and 5 eV, but rises to 44 μm² per μm³ by 5 eV. The sphere's plasmon needs ε₁ near −3.5 and a small ε₂."]}, "run_times": {"this_property": ["r²SCAN single point with independent-particle optics (12 atoms, 288 k-points, 163 bands, k·p interpolation between the k-points): 2.7 min on 4 vCPUs (AMD EPYC)."]}}